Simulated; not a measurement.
{"formula": "ScCu2Au", "space_group": "Pmmn", "property": "Bader charges", "method": {"name": "r²SCAN, with Bader's analysis of the density", "program": "our DFT code", "known_error": "In our tests on over 100 crystals, our DFT code's and VASP's mean charges of an element differed by 0.01 e in the median, and by about 0.3 e at most, in perchlorates, where our DFT code's match a calculation with all the electrons."}, "notes": ["A Bader charge is not an oxidation state: in a salt it's usually smaller, and in an alloy it also counts how the atoms share the space.", "Our own script averages the atoms' charges, and gives any maximum of the density on a bond between two like atoms of a non-metal or metalloid to those atoms.", "Electrons between the atoms, as in an electride, count as an atom's unless the density has a maximum there.", "The values leave out spin–orbit coupling."], "values": {"mean_charges_e": {"Sc": 1.63, "Cu": -0.24, "Au": -1.14}, "mean_basin_volumes_Å3": {"Sc": 10.2, "Cu": 14.3, "Au": 22.0}}, "structure": {"origin_choice": 2, "cell": {"a": 4.559, "b": 5.638, "c": 4.728}, "sites": [["Sc", "2a", 0.25, 0.25, 0.1595], ["Cu", "4e", 0.25, 0.5046, 0.6585], ["Au", "2b", 0.25, 0.75, 0.1817]], "relaxed_in": "r²SCAN", "starting_structure": "a calculated one from the Open Quantum Materials Database"}, "ground_state": {"method": "r²SCAN", "program": "our DFT code", "energy_above_hull_meV_per_atom": 65, "magnetic_order": "none"}, "run_times": {"this_property": ["Our DFT code, r²SCAN single point with Bader charges (8 atoms, 756 k-points): 37 s on 4 vCPUs (AMD EPYC)."]}}